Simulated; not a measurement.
{"material": "Co(0001) on KCl(001) (rock salt structure)", "family": "metal films on oxides and halides", "design": {"metal": "Co(0001)", "substrate": "KCl(001)"}, "interface": "Co(0001) on KCl(001) (rock salt structure)", "metal_structure": "hcp", "model": "A clean film on a clean face, at 0 K. It is strained to a common cell with at least six of its atoms to a layer, and never to a smaller one or a multiple of that, even where the two lattices match, so it usually meets the face at many different sites. The work of adhesion is the work to part them, or twice the metal's surface energy if that is less. The contact angle follows from it by the Young–Dupré equation.", "method": "r²SCAN+rVV10 with PAW at 450 eV, in the DFT code. The learned potential PET-MAD searched for the face's reconstruction and the film's placing, and DFT relaxed the lowest that it found, with the ceramic's lower half held and the film's outer layers rigid. There is no dipole correction. Each material's crystal and surface energy, and an insulator's band edges, were calculated once beforehand, and aren't among this design's timed runs.", "check_against_measurements": {"summary": "The work of adhesion was compared with published wetting, mostly read at second hand (Harding 1970, Ogino 1973, Li 1992, Gladkikh 2015, and others). Nearly all is of liquid drops, whose works were divided by 0.78, the median ratio of the liquids' measured tensions to the calculated surface energies. On 46 pairs, changes were 0.73 J/m² off, against 0.84 for predicting none, but changes of substrate alone were no better than predicting none, and Fe, Co and Ni on silica came out about 1 J/m² too low. So the least change is supported only for a change of metal. A single contact angle, fitted to all pairs, does better, at 0.60. Pairs that reacted in the laboratory were left out, though some are allowed here, such as Ti on MgO. The angle was not scored, and the height and the barrier are unchecked. Three pairs that were found later, on Y₂O₃ and BaTiO₃, were missed by 0.4 to 0.6 J/m², and leave those figures nearly as they are. Only 16 of the listed crystals were compared, so the rest are unchecked, as are films of Sb, Bi and compounds.", "properties": {"work of adhesion": {"bar": "missed, with an error in a change of 0.73 J/m² where at most 0.45 was allowed, and 73% of signs right where 80% were needed", "least_change_taken_as_resolved": "0.8 J/m²"}}, "failed": {"a work of adhesion's change between two substrates": "an error in a change of 0.68 J/m², against a bar of 0.45 and 0.60 for predicting no change"}}, "warnings": ["The pair was screened for reactions by a potential with no spin, which can miss this metal's."], "work_of_adhesion_J_per_m2": 0.41, "work_to_part_J_per_m2": 0.41, "work_to_part_before_sides_relax_J_per_m2": 0.51, "work_to_part_by_PET_MAD_J_per_m2": 0.35, "given_back_as_sides_relax_J_per_m2": {"film": 0.07, "ceramic": 0.03}, "contact_angle_degrees": 147, "metal_surface_energy_J_per_m2": 2.55, "ceramic_surface_energy_mean_of_both_faces_J_per_m2": 0.21, "first_layer_above_highest_ceramic_atom_angstrom": 2.78, "first_layer_to_nearest_ceramic_atom": {"Co–K": {"least_angstrom": 3.24, "mean_angstrom": 3.61, "film_atoms": 15, "film_atoms_near_the_least": 8, "near_means_within_angstrom": 0.35}, "Co–Cl": {"least_angstrom": 2.61, "mean_angstrom": 3.47, "film_atoms": 15, "film_atoms_near_the_least": 2, "near_means_within_angstrom": 0.35}}, "in_the_top_angstrom_of_a_cell_of_the_bare_face": "1 Cl and 1 K", "area_angstrom2": 77.8, "film_principal_strains": [0.012, -0.0262], "angle_as_laid_between_film_shortest_in_plane_bond_and_face_shortest_repeat_degrees": 14.0, "k_mesh": [3, 3, 1], "electron_barrier_with_HSE06_edges_eV": 2.82, "ceramic_HSE06_gap_on_its_mesh_eV": 6.6, "barrier_range_over_the_middle_atoms_eV": 0.34, "barrier_definition": "The bulk's HSE06 conduction edge, lined up on the electrostatic potential at the slab's middle atoms, less the slab's r²SCAN+rVV10 Fermi level. The range is the span of those atoms' line-ups. That span is between single sites of a thin, relaxed slab, and isn't the mean's error. In 173 test designs the innermost atoms alone moved the mean by at most about 0.25 eV.", "bulk_HSE06_and_r2SCAN_edges_seconds_on_16_CPUs": 6, "structure_relaxed_by_PET_MAD": {"cell_angstrom": [[8.818, 0.0, 0.0], [0.0, 8.818, 0.0], [0.0, 0.0, 26.337]], "elements": ["K", "K", "K", "K", "Cl", "Cl", "Cl", "Cl", "K", "K", "K", "K", "Cl", "Cl", "Cl", "Cl", "K", "K", "K", "K", "Cl", "Cl", "Cl", "Cl", "Co", "Co", "Co", "Co", "Co", "Co", "Co", "Co", "Co", "Co", "Co", "Co", "Co", "Co", "Co", "Co", "Co", "Co", "Co", "Co", "Co", "Co", "Co", "Co", "Co", "Co", "Co", "Co", "Co", "Co", "Co", "Co", "Co", "Co", "Co", "Co", "Co", "Co", "Co", "Co", "Co", "Co", "Co", "Co", "Co", "Co", "Co", "Co", "Co", "Co", "Co", "Co", "Co", "Co", "Co", "Co", "Co", "Co", "Co", "Co"], "positions_angstrom": [[2.206, 2.204, 5.518], [2.206, 6.613, 5.518], [6.615, 2.204, 5.518], [6.615, 6.613, 5.518], [0.0, 0.0, 5.5], [0.0, 4.409, 5.5], [4.409, 0.0, 5.5], [4.409, 4.409, 5.5], [0.0, 0.0, 8.635], [0.0, 4.409, 8.635], [4.409, 0.0, 8.635], [4.409, 4.409, 8.635], [2.204, 2.204, 8.635], [2.204, 6.613, 8.635], [6.613, 2.204, 8.635], [6.613, 6.613, 8.635], [2.241, 2.105, 11.908], [2.185, 6.742, 11.908], [6.618, 2.117, 11.936], [6.62, 6.732, 11.932], [-0.001, 0.028, 11.617], [0.052, 4.293, 12.497], [4.423, 0.011, 11.605], [4.366, 4.56, 12.482], [0.751, 1.488, 15.002], [2.518, 3.239, 15.017], [1.933, 5.65, 15.022], [1.347, 7.982, 15.009], [4.864, 2.636, 15.011], [4.29, 5.007, 14.807], [3.686, 7.389, 15.001], [3.101, 0.9, 15.011], [7.207, 2.072, 15.036], [6.631, 4.444, 15.009], [6.059, 6.809, 15.032], [5.466, 0.323, 14.994], [8.981, 3.858, 14.814], [8.404, 6.242, 15.009], [7.798, 8.554, 14.994], [1.757, 0.508, 16.898], [3.512, 2.264, 16.898], [2.954, 4.619, 16.864], [2.342, 6.963, 16.887], [5.863, 1.675, 16.891], [5.282, 4.032, 16.866], [4.677, 6.338, 16.852], [4.112, 8.716, 16.898], [8.224, 1.086, 16.902], [7.657, 3.452, 16.863], [7.045, 5.782, 16.896], [6.462, 8.143, 16.89], [1.151, 2.866, 16.848], [0.578, 5.177, 16.87], [8.806, 7.542, 16.89], [0.762, 1.491, 18.833], [2.526, 3.255, 18.833], [1.938, 5.606, 18.833], [1.35, 7.958, 18.833], [4.877, 2.667, 18.833], [4.289, 5.018, 18.833], [3.702, 7.37, 18.833], [3.114, 0.904, 18.833], [7.229, 2.079, 18.833], [6.641, 4.431, 18.833], [6.053, 6.782, 18.833], [5.465, 0.316, 18.833], [8.992, 3.843, 18.833], [8.404, 6.194, 18.833], [7.816, 8.546, 18.833], [1.742, 0.512, 20.837], [3.506, 2.275, 20.837], [2.918, 4.627, 20.837], [2.33, 6.978, 20.837], [5.857, 1.687, 20.837], [5.269, 4.039, 20.837], [4.681, 6.39, 20.837], [4.093, 8.742, 20.837], [8.208, 1.099, 20.837], [7.621, 3.451, 20.837], [7.033, 5.802, 20.837], [6.445, 8.154, 20.837], [1.154, 2.863, 20.837], [0.566, 5.214, 20.837], [8.796, 7.566, 20.837]]}, "structure_relaxed_by_DFT": {"cell_angstrom": [[8.818, 0.0, 0.0], [0.0, 8.818, 0.0], [0.0, 0.0, 26.337]], "elements": ["K", "K", "K", "K", "Cl", "Cl", "Cl", "Cl", "K", "K", "K", "K", "Cl", "Cl", "Cl", "Cl", "K", "K", "K", "K", "Cl", "Cl", "Cl", "Cl", "Co", "Co", "Co", "Co", "Co", "Co", "Co", "Co", "Co", "Co", "Co", "Co", "Co", "Co", "Co", "Co", "Co", "Co", "Co", "Co", "Co", "Co", "Co", "Co", "Co", "Co", "Co", "Co", "Co", "Co", "Co", "Co", "Co", "Co", "Co", "Co", "Co", "Co", "Co", "Co", "Co", "Co", "Co", "Co", "Co", "Co", "Co", "Co", "Co", "Co", "Co", "Co", "Co", "Co", "Co", "Co", "Co", "Co", "Co", "Co"], "positions_angstrom": [[2.206, 2.204, 5.518], [2.206, 6.613, 5.518], [6.615, 2.204, 5.518], [6.615, 6.613, 5.518], [0.0, 0.0, 5.5], [0.0, 4.409, 5.5], [4.409, 0.0, 5.5], [4.409, 4.409, 5.5], [0.0, 0.0, 8.635], [0.0, 4.409, 8.635], [4.409, 0.0, 8.635], [4.409, 4.409, 8.635], [2.204, 2.204, 8.635], [2.204, 6.613, 8.635], [6.613, 2.204, 8.635], [6.613, 6.613, 8.635], [2.219, 2.158, 11.748], [2.205, 6.675, 11.744], [6.624, 2.165, 11.757], [6.62, 6.673, 11.759], [-0.001, 0.002, 11.678], [0.022, 4.374, 12.102], [4.424, 0.017, 11.675], [4.408, 4.464, 12.106], [0.753, 1.507, 14.923], [2.515, 3.261, 14.942], [1.954, 5.626, 14.941], [1.36, 7.968, 14.918], [4.875, 2.658, 14.918], [4.296, 5.009, 14.654], [3.714, 7.368, 14.918], [3.105, 0.909, 14.927], [7.221, 2.087, 14.953], [6.651, 4.44, 14.928], [6.059, 6.782, 14.949], [5.458, 0.304, 14.877], [8.999, 3.858, 14.652], [8.407, 6.209, 14.926], [7.826, 8.559, 14.876], [1.768, 0.5, 16.854], [3.524, 2.253, 16.86], [2.976, 4.623, 16.819], [2.35, 6.97, 16.86], [5.871, 1.67, 16.853], [5.286, 4.034, 16.8], [4.696, 6.352, 16.821], [4.126, 8.721, 16.842], [8.229, 1.068, 16.849], [7.668, 3.438, 16.82], [7.063, 5.787, 16.866], [6.473, 8.148, 16.836], [1.166, 2.855, 16.826], [0.591, 5.165, 16.808], [8.819, 7.542, 16.839], [0.759, 1.504, 18.904], [2.523, 3.267, 18.904], [1.935, 5.618, 18.904], [1.347, 7.97, 18.904], [4.874, 2.679, 18.904], [4.286, 5.031, 18.904], [3.698, 7.382, 18.904], [3.111, 0.916, 18.904], [7.226, 2.091, 18.904], [6.638, 4.443, 18.904], [6.05, 6.794, 18.904], [5.462, 0.328, 18.904], [8.989, 3.855, 18.904], [8.401, 6.206, 18.904], [7.813, 8.558, 18.904], [1.739, 0.524, 20.907], [3.502, 2.287, 20.907], [2.915, 4.639, 20.907], [2.327, 6.99, 20.907], [5.854, 1.699, 20.907], [5.266, 4.051, 20.907], [4.678, 6.402, 20.907], [4.09, 8.754, 20.907], [8.205, 1.112, 20.907], [7.618, 3.463, 20.907], [7.03, 5.814, 20.907], [6.442, 8.166, 20.907], [1.151, 2.875, 20.907], [0.563, 5.226, 20.907], [8.793, 7.578, 20.907]]}, "notes_on_the_results": {"warnings": ["The ceramic's top, from which the height is taken, is at its highest Cl, and 0.33 Å above the bare face's. Of the atoms in its outer 1 Å, 2 of 4 Cl have risen by 0.33 Å. The rest have kept their heights within 0.1 Å."]}, "run_times": ["search of a film's placings with PET-MAD (84 atoms): 69 s on 16 vCPUs (AMD EPYC).", "r²SCAN+rVV10 relaxation of a slab, 5 runs (24 to 84 atoms): 24 to 1,629 s each on 16 vCPUs (AMD EPYC, Intel Xeon).", "r²SCAN+rVV10 levels of a slab (84 atoms): 170 s on 16 vCPUs (AMD EPYC)."]}